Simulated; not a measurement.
{"formula": "CuZnGaSe3", "space_group": "Cm", "property": "point defect", "of": {"defect": "Li on Zn's site"}, "method": {"name": "HSE06 supercell at one k-point, with the atoms held where r²SCAN left them after a search in PBEsol, and corrected for its size", "program": "VASP 6.6.1, with our DFT code for the band gap and the permittivities, and pydefect 0.10.1 for the correction", "known_error": "Only two deep acceptors' levels were checked, which were 0.06 and 0.13 eV deeper than measured."}, "notes": ["Charges from +1 to −1 were calculated, in a supercell of 48 atoms whose images lie 9.7 Å apart. There, at one mean-value k-point, away from Γ, VASP relaxed eight defect structures with PBEsol, and then, with r²SCAN, the best at each charge that the defect held. A relaxation stops, often at its first step in the second functional, once it is predicted to gain under 4 meV more in the first or 8 meV in the second, and that gain is counted. One that runs out of steps may have up to 50 meV left. The size correction (after Kumagai and Oba) uses a static permittivity of 10.3 to 10.9 by axis, from our DFT code's perturbation theory with r²SCAN. That functional gives this crystal a direct gap of only 0.43 eV, so the permittivity is a rough one, from a coarse k-mesh that avoids the points of high symmetry.", "Only the nearest neighbours are listed, so longer bonds may be left out.", "A shallow level's depth isn't the hybrid's own, since the model takes its mass and permittivity from the study in r²SCAN.", "The remaining notes are on the crystal's structure and ground state.", "r²SCAN puts Cu's and Ag's filled d levels too high, so such a compound's gap is typically 0.6 to 1.1 eV too narrow, and can close."], "values": {"host_band_gap_eV": 1.19, "stable_charges": [0, -1], "transition_levels": [{"charges": "0/-1", "above_valence_band_eV": 0.04, "below_conduction_band_eV": 1.15, "kind": "shallow acceptor"}]}, "structure": {"cell": {"a": 13.153, "b": 3.971, "c": 5.63, "beta": 115.33}, "sites": [["Cu", "2a", 0, 0, 0], ["Zn", "2a", 0.3358, 0, 0.3422], ["Ga", "2a", 0.6635, 0, 0.6838], ["Se", "2a", 0.1636, 0, 0.4212], ["Se", "2a", 0.4996, 0, 0.763], ["Se", "2a", 0.8347, 0, 0.0857]], "relaxed_in": "r²SCAN", "starting_structure": "a calculated one from the Materials Project"}, "ground_state": {"method": "r²SCAN", "program": "our DFT code", "energy_above_hull_meV_per_atom": 15, "magnetic_order": "none"}, "notes_on_the_results": {"notes": ["VASP then ran HSE06 on two of the defect's structures and on the perfect cell, with the atoms held. Those are the states that were stable in r²SCAN or might become so, and the hybrid hasn't tested any other charge. The valence-band top is the perfect cell's highest level, moved by r²SCAN's step from its k-point to the true top, and the gap of 1.2 eV is HSE06's by our DFT code.", "As the Fermi level rises through the gap, the defect's charge goes from 0 to −1. (0/−1) is shallow: no deeper state of its hole was found, and a hydrogen-like model with a calculated band mass of 0.37 free-electron masses binds it by roughly 0.045 eV. No positive state was found to be stable in the gap.", "Counting from the valence-band top, the study from r²SCAN's energies, in the same gap, has (0/−1) shallow, about 0.045 eV from the valence-band top by a hydrogen-like model.", "At a charge of −1, it has 4 Se at 2.45 to 2.49 Å, where Zn had 4 Se at 2.43 to 2.49 Å."]}, "run_times": {"this_property": ["Our DFT code, r²SCAN single point (6 atoms, 64 k-points): 9 s on 4 vCPUs (AMD EPYC).", "Our DFT code, HSE06 single point with band energies (6 atoms, 135 k-points, bands at 3 k-points): 2.0 min on 16 vCPUs (AMD EPYC).", "Our DFT code, r²SCAN single point with band energies (6 atoms, 135 k-points, bands at 4 k-points): 13 s on 4 vCPUs (AMD EPYC).", "Our DFT code, r²SCAN DFPT permittivity and Born charges with their ground state (6 atoms, 72 k-points): 1.7 min on 16 vCPUs (AMD EPYC).", "Our DFT code, r²SCAN DFPT Γ-point phonons with their ground state (6 atoms, 72 k-points): 6.8 min on 16 vCPUs (AMD EPYC).", "pydefect, finite-size charge corrections, 13 runs: 1 to 4 s each on 4 vCPUs, summing to 30 s.", "Its runs, timed or not, include those on the perfect crystal, and the semilocal search for the defect's structures."]}}